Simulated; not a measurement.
{"formula": "BaCa(CO3)2", "space_group": "P321", "property": "point defect", "of": {"defect": "Ca on Ba's site"}, "method": {"name": "r²SCAN supercell at one k-point, searched from several starting structures in PBEsol, corrected for its size, and set against HSE06's band edges", "program": "VASP 6.6.1, with our DFT code for the band edges and the permittivity, and pydefect 0.10.1 for the correction", "known_error": "This sort of defect wasn't checked systematically, but donors' levels deeper than 0.1 eV were 0.4 eV from measured ones on average, and anion vacancies' 0.6 eV, and localised holes were up to 0.8 eV too deep; formation energies were 0.5 eV off for Schottky and Frenkel pairs, nearly all in halides, and a like calculation of neutral oxygen vacancies was 0.8 eV off."}, "notes": ["Charges from +2 to −4 were calculated, in a supercell of 90 atoms whose images lie 10.6 Å apart. There, at one mean-value k-point, away from Γ, VASP relaxed 24 defect structures with PBEsol, and then, with r²SCAN, the best at each charge that the defect held. A relaxation stops, often at its first step in the second functional, once it is predicted to gain under 4 meV more in the first or 8 meV in the second, and that gain is counted. One that runs out of steps may have up to 50 meV left. The size correction (after Kumagai and Oba) uses a static permittivity of 7.0 to 7.9 by axis.", "The remaining notes are on the crystal's structure and ground state.", "The gap in r²SCAN is typically 20 to 30% too narrow, by our tests."], "caution": "Some of these results are doubtful; see the notes after them.", "structure": {"cell": {"a": 8.69, "c": 6.125}, "sites": [["Ba", "3e", 0.3122, 0, 0], ["Ca", "3f", 0.6387, 0, 0.5], ["C", "2c", 0, 0, 0.2656], ["C", "2d", "1/3", "2/3", 0.1833], ["C", "2d", "1/3", "2/3", 0.6439], ["O", "6g", 0.0051, 0.8547, 0.2593], ["O", "6g", 0.1791, 0.6539, 0.1807], ["O", "6g", 0.1902, 0.5139, 0.6401]], "relaxed_in": "r²SCAN", "starting_structure": "a measured one from the Crystallography Open Database"}, "values": {"host_band_gap_eV": 6.1, "stable_charges": [1, 0], "further_charges_may_be_stable": true, "transition_levels": [{"charges": "+1/0", "above_valence_band_eV": 1.11, "below_conduction_band_eV": 4.99, "kind": "hole localised at the defect"}], "formation_energy_with_fermi_level_at_valence_band_top_eV": {"+1": -0.78, "0": 0.33}, "formation_energy_with_fermi_level_in_mid_gap_eV": 0.33, "growth_for_these_energies": {"favours_the_defect": "most", "chemical_potentials_from_elements_at_0_K_eV": {"Ca": -3.57, "Ba": -3.66}, "in_equilibrium_with": ["solid BaCO₃ from the Materials Project", "solid CaCO₃ from the Materials Project"]}, "unpaired_electrons": {"+1": 1, "0": 0}, "capture_of_a_carrier": {"charge_before": 1, "captures": "electron", "zero_phonon_line_eV": 4.99, "relaxation_energy_eV": 1.25, "mean_phonon_energy_meV": 79, "huang_rhys_factor": null, "classical_barrier_to_nonradiative_capture_eV": 2.79, "emission_peak_if_radiative_eV": 3.74, "emission_width_at_300_K_eV": 0.78}}, "ground_state": {"method": "r²SCAN", "program": "our DFT code", "energy_above_hull_meV_per_atom": 0, "magnetic_order": "none"}, "notes_on_the_results": {"notes": ["Aligned by the mean electrostatic potential, HSE06's valence-band top lies 0.88 eV below r²SCAN's, and its conduction-band bottom 0.47 eV above r²SCAN's, whose gap is 4.75 eV with the supercell's settings. Unless it is said below, a deep level stays put while those edges move, so its depth changes by that edge's shift.", "At the level (+1/0) the hole is localised on and around one O (one with 1 Ba, 1 C and 2 Ca neighbours). Its energy is taken from the orbital that it empties, in the distorted cell with that orbital filled, since r²SCAN would spread it out, and moves with the valence-band top from r²SCAN to HSE06.", "At a charge of 0, it has 10 O at 2.58 to 2.79 Å and 4 C at 3.05 Å, where Ba had 10 O at 2.79 to 2.87 Å and 4 C at 3.16 to 3.20 Å. At a charge of −2, it has 10 O at 2.49 to 2.98 Å and 4 C at 2.97 to 3.12 Å, where Ba had 10 O at 2.79 to 2.87 Å and 4 C at 3.16 to 3.20 Å. At a charge of −4, it has 7 O at 2.34 to 2.77 Å and 3 C at 2.97 to 3.05 Å, where Ba had 10 O at 2.79 to 2.87 Å and 4 C at 3.16 to 3.20 Å (of which 1 C is now 3.48 Å away and 3 O are now 3.01 to 3.23 Å away), and lies 0.5 Å off the site. At a charge of +1 the defect has the localised hole. 52% of its orbital is on one O, with 43% in all on two more O nearby. The first O's bond to C, of 1.29 Å, hardly changes, its 2 bonds to Ca, of 2.47 to 2.78 Å, lengthen by between 0.07 and 0.48 Å, and its bond to Ba, of 2.79 Å, lengthens by 0.06 Å. The O moves 0.22 Å relative to those neighbours.", "At a charge of +1 the defect can capture an electron from the conduction-band bottom, which frees 4.99 eV. The atoms then move, by 4.1 amu^½ Å in mass-weighted distance, and give 1.25 eV to phonons, so the emission peaks at 3.74 eV. Of that relaxation, 0.42 eV is the correction for the cell's size, mostly for the ions' polarisation beyond it. The motion and its forces are only those within the cell. By the forces that set off that motion, the phonons' mean energy is 79 meV, and so the Huang–Rhys factor is 16. That makes the band 0.74 eV wide at half its height in the cold, and 0.78 eV at 300 K. The two states' parabolas cross 2.8 eV up, which is the classical barrier to capture without light. Any error in HSE06's gap passes into these energies. Stiff modes rule the phonons' mean energy, and far softer ones the atoms' motion, so that Huang–Rhys factor can't be trusted. The electron is taken from its band's edge, though by this method it first traps itself in this crystal, by 1.24 eV, which would lower the zero-phonon line by as much. In our tests in GaN, this method's emission peaks were 0.15 to 0.9 eV too low.", "At a charge of −2, but for the move of the conduction-band bottom to HSE06's, electrons are bound hardly more deeply than in the perfect crystal, if at all, and may lie on the host. So that charge isn't counted. By this method a hole also traps itself in the perfect crystal, by 0.83 eV, so no more than the rest of its depth binds it to the defect. Whether a charge more negative than 0 is stable isn't known, since that turns on an energy that this method can't give.", "These numbers aren't settled, and are only for information. With the Fermi level at the valence-band top, the formation energy came out at 5.66 eV at a charge of −1, 9.18 eV at −2, 14.93 eV at −3 and 19.07 eV at −4. Counted from the valence-band top, the runs put the level (0/−2) at 4.42 eV and the level (−2/−4) at 4.95 eV.", "O₂ is taken as no richer than at 1000 K and 1 bar, and all else is at 0 K. With the Fermi level less than 0.78 eV above the valence-band top its energy is below zero, so it would form until it had pushed the Fermi level back.", "An electron that might trap itself beside it wasn't sought. This Ca has its usual valence at a charge of 0, so at −2 and −4 the last electrons may be trapped on the host's atoms beside it. Only the nearest neighbours are listed, so longer bonds may be left out. HSE06 often makes so wide a gap too narrow, by a few tenths of an eV or, in the widest, by over 2 eV, so levels may lie further from one edge or both than is given, and one just inside the true gap may be missed. The edges' error also passes into the formation energies of charged states, and of those with a shallow or localised carrier.", "Another form of this crystal is 3 meV per atom lower, so this one may be unstable to a distortion that this supercell can't hold."]}, "run_times": {"this_property": ["Our DFT code, r²SCAN single point (30 atoms, 36 k-points): 22 s on 4 vCPUs (AMD EPYC).", "Our DFT code, HSE06 single point (30 atoms, 18 k-points): 71 s on 16 vCPUs (AMD EPYC).", "Our DFT code, r²SCAN single point with band energies (30 atoms, 60 k-points, bands at 4 k-points): 23 s on 4 vCPUs (AMD EPYC).", "Our DFT code, r²SCAN DFPT Γ-point phonons, permittivity and Born charges with their ground state (30 atoms, 36 k-points, further k-points of its own for the field's response): 93 s on 16 vCPUs (AMD EPYC).", "pydefect, finite-size charge corrections, 35 runs: 2 to 5 s each on 4 vCPUs, summing to 82 s.", "Its runs, timed or not, include those on the perfect crystal, and any on an element, but not those behind its hull of competing phases."]}}